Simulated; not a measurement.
{"formula": "Zr6RuZn", "space_group": "I4/mmm", "property": "Mössbauer parameters", "of": {"nucleus": "99Ru"}, "method": {"name": "r²SCAN", "program": "dft", "known_error": "In our tests its isomer shifts missed 11 measured ones by 0.06 mm/s on average, of a range of 1.9."}, "notes": ["The parameters are for atoms at rest. Velocities are for the γ ray of 89.4 keV. The coupling is eQVzz, for the excited level's tabulated quadrupole moment Q of +231 mb (Stone, IAEA, INDC(NDS)-0833, 2021).", "The isomer shift is against Ru metal, from the density at the nucleus by a straight line that is fitted to the measured shifts of 11 sites. Four of those are complex ions, which we calculated in salts of our own choice. We haven't compared this nucleus's calculated couplings with measured ones."], "structure": {"cell": {"a": 4.635, "c": 15.257}, "sites": [["Zr", "4e", 0, 0, 0.2499], ["Zr", "8g", 0, 0.5, 0.1096], ["Ru", "2a", 0, 0, 0], ["Zn", "2b", 0, 0, 0.5]], "relaxed_in": "r²SCAN", "starting_structure": "a calculated one from the Alexandria database"}, "values": {"sites": {"Ru": {"isomer_shift_mm_per_s": 0.13, "quadrupole_coupling_mm_per_s": -0.13, "Vzz_1e21_V_per_m2": -1.63, "asymmetry": 0, "Vzz_axis": "along c"}}}, "ground_state": {"method": "r²SCAN", "program": "dft", "energy_above_hull_meV_per_atom": 45, "magnetic_order": "none"}, "notes_on_the_results": {"notes": ["By Löwdin's projections, Ru's d orbitals hold 7.48 electrons, and dxy + dx²−y² − (dxz + dyz)/2 − dz² is +0.08, with z along the axis of Vzz. These counts move charge from anions to cations, so they compare only between sites with like neighbours, and to about 0.03 electron. A positive imbalance makes Vzz more positive, but uneven p orbitals, which aren't counted, often outweigh it."]}, "run_times": {"this_property": ["r²SCAN single point with electric field gradients (8 atoms, 2,700 k-points): 14 s on 16 vCPUs (AMD EPYC).", "r²SCAN single point with electric field gradients (8 atoms, 1,125 k-points): 24 s on 4 vCPUs (AMD EPYC).", "r²SCAN single point (8 atoms, 512 k-points): 21 s on 4 vCPUs (AMD EPYC).", "Together these used 6.7 vCPU-minutes."]}}